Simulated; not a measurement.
{"formula": "Mg4CdS5", "space_group": "I-4m2", "property": "point defect", "of": {"defect": "S on Cd's site"}, "method": {"name": "HSE06 supercell at one k-point, with the atoms held where r²SCAN left them after a search in PBEsol, and corrected for its size", "program": "VASP 6.6.1, with our DFT code for the band gap and the permittivities, and pydefect 0.10.1 for the correction", "known_error": "This sort of defect wasn't checked systematically, but donors' levels deeper than 0.1 eV were 0.3 eV from measured ones on average, and anion vacancies' 0.5 eV."}, "notes": ["Charges from +4 to −2 were calculated, in a supercell of 90 atoms whose images lie 12.1 Å apart. There, at one mean-value k-point, away from Γ, VASP relaxed 21 defect structures with PBEsol, and then, with r²SCAN, the best at each charge that the defect held. A relaxation stops, often at its first step in the second functional, once it is predicted to gain under 4 meV more in the first or 8 meV in the second, and that gain is counted. One that runs out of steps may have up to 50 meV left. The size correction (after Kumagai and Oba) uses a static permittivity of 6.7 to 6.8 by axis.", "VASP then ran HSE06 on six of the defect's structures and on the perfect cell, with the atoms held. Those are the states that were stable in r²SCAN or might become so, and the hybrid hasn't tested any other charge. The valence-band top is the perfect cell's highest level, moved by r²SCAN's step from its k-point to the true top, and the gap of 3.7 eV is HSE06's by our DFT code.", "Only the nearest neighbours are listed, so longer bonds may be left out.", "The remaining notes are on the crystal's structure and ground state.", "The gap in r²SCAN is typically 20 to 30% too narrow, by our tests."], "caution": "Some of these results are doubtful; see the notes after them.", "values": {"host_band_gap_eV": 3.74, "stable_charges": [2, 1, 0, -1, -2], "transition_levels": [{"charges": "+2/+1", "above_valence_band_eV": 0.35, "below_conduction_band_eV": 3.39}, {"charges": "+1/0", "above_valence_band_eV": 1.08, "below_conduction_band_eV": 2.66}, {"charges": "0/-1", "above_valence_band_eV": 2.3, "below_conduction_band_eV": 1.44}, {"charges": "-1/-2", "above_valence_band_eV": 2.41, "below_conduction_band_eV": 1.33}]}, "structure": {"cell": {"a": 4.037, "c": 28.479}, "sites": [["Mg", "4e", 0, 0, 0.2009], ["Mg", "4e", 0, 0, 0.3974], ["Cd", "2a", 0, 0, 0], ["S", "2c", 0, 0.5, 0.25], ["S", "4f", 0, 0.5, 0.054], ["S", "4f", 0, 0.5, 0.6518]], "relaxed_in": "r²SCAN", "starting_structure": "a calculated one, made by putting other elements into a structure from the Materials Project or the Crystallography Open Database and relaxing it with the learned potential PET-OMat"}, "ground_state": {"method": "r²SCAN", "program": "our DFT code", "energy_above_hull_meV_per_atom": 27, "magnetic_order": "none"}, "notes_on_the_results": {"notes": ["As the Fermi level rises through the gap, the defect's charge goes from +2 to +1, then 0, then −1, then −2. (+2/+1) lies 0.35 eV above the valence-band top and 3.39 eV below the conduction-band bottom. (+1/0) lies 1.08 eV above the valence-band top and 2.66 eV below the conduction-band bottom. (0/−1) lies 2.30 eV above the valence-band top and 1.44 eV below the conduction-band bottom. (−1/−2) lies 2.41 eV above the valence-band top and 1.33 eV below the conduction-band bottom.", "Counting from the valence-band top, the study from r²SCAN's energies, in the same gap, has (+2/+1) at 0.35 eV; (+1/0) at 1.09 eV; (0/−1) at 2.27 eV; (−1/−2) at 2.46 eV.", "At a charge of +2, it has 3 S at 2.18 to 2.25 Å, where Cd had 4 S at 2.54 Å (of which 1 S is now 2.75 Å away). At a charge of +1, with one unpaired electron and 91% of the atoms' spin on three S, it has 2 S at 2.16 Å, where Cd had 4 S at 2.54 Å (of which 2 S are now 2.79 to 2.98 Å away), and lies 0.5 Å off the site. At a charge of 0, it has 3 S at 2.31 to 2.49 Å, where Cd had 4 S at 2.54 Å (of which 1 S is now 3.34 Å away), and lies 0.9 Å off the site. At a charge of −1, with one unpaired electron and 59% of the atoms' spin on one S, it has 2 S at 2.21 to 2.48 Å, where Cd had 4 S at 2.54 Å (of which 2 S are now 3.12 to 3.54 Å away), and lies 1.2 Å off the site. At a charge of −2, it has 1 S at 2.17 Å and 2 Mg at 2.50 Å, where Cd had 4 S at 2.54 Å (of which 3 S are now 2.84 to 3.78 Å away), and lies 1.8 Å off the site, and one S atom has moved 1.1 Å away from the defect's site.", "The charge −1 is stable by only 0.06 eV, which is within this method's error, so it may not be stable at all. HSE06 often makes so wide a gap too narrow, by a few tenths of an eV or, in the widest, by over 2 eV, so levels may lie further from one edge or both than is given, and one just inside the true gap may be missed.", "The remaining notes are on the crystal's structure and ground state.", "Another structure of this formula, one from Alexandria in space group P3m1, lies 6 meV per atom below the crystal."]}, "run_times": {"this_property": ["Our DFT code, r²SCAN single point (10 atoms, 49 k-points): 7 s on 4 vCPUs (AMD EPYC).", "Our DFT code, HSE06 single point (10 atoms, 25 k-points): 17 s on 16 vCPUs (AMD EPYC).", "Our DFT code, r²SCAN single point with band energies (10 atoms, 81 k-points, bands at 4 k-points): 8 s on 4 vCPUs (AMD EPYC).", "Our DFT code, r²SCAN DFPT Γ-point phonons, permittivity and Born charges with their ground state (10 atoms, 49 k-points, further k-points of its own for the field's response): 24 s on 16 vCPUs (AMD EPYC).", "pydefect, finite-size charge corrections, 28 runs: 2 to 4 s each on 4 vCPUs, summing to 72 s.", "Its runs, timed or not, include those on the perfect crystal, and the semilocal search for the defect's structures."]}}